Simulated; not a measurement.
{"property": "capture of carriers at a defect's level", "host": "monoclinic HfO₂", "formula": "HfO2", "space_group": "P2_1/c", "defect": "N on a site of O next to S on a site of O", "symbol": "N_O–S_O", "level": "(+2/+1)", "lies_on": "site 2 of O's 2 kinds (3 Hf at a mean 2.08 Å in the crystal) and site 2 of O's 2 kinds (3 Hf at a mean 2.08 Å in the crystal)", "method": "Every value is calculated by DFT, and not measured, in our plane-wave PAW DFT code. Each is under its method's name: the screened hybrid HSE06; DD-r²SCAN, which is r²SCAN with a share of 1/ε∞ = 0.22 of unscreened exact exchange; the middle-range hybrid HISS; or plain r²SCAN, whose gap is too narrow. The cell has 144 sites, on r²SCAN's lattice, with one mean-value k-point and smooth cutoffs centred on 510 eV (HSE06 and HISS) and 540 eV (DD-r²SCAN and r²SCAN). Each charge's start came from a search of many sites, shapes and spins in r²SCAN and HSE06, on an earlier build. HSE06 relaxed those starts. To find two states that a downhill path joins, one charge's structure is then given the other charge and relaxed. Each method relaxed both states at those spins, and followed each along the line through the minima, with closed shells kept unpolarised. Lower electronic states were searched for at both minima's structures, and not at the other points. The points take a looser SCF tolerance than the default, which moved a test's energy by under 0.2 meV. Where the carrier leaves its orbital on the defect, the difference of the two curves is extended as a straight line. Levels have Kumagai and Oba's correction (Phys. Rev. B 89, 195205), and count from that method's own band edges. The ions beyond the cell are added, as a second vibration that a point charge displaces, to the relaxation energies, Huang–Rhys factors, light, barriers and cross-sections. Cross-sections follow Alkauskas, Yan and Van de Walle (Phys. Rev. B 90, 075202), on each method's anharmonic curves. All take HSE06's electron–phonon coupling with the bands within 26 meV of the edge, uncorrected for the cell's charge, and a point charge's Sommerfeld factor at HSE06's harmonic mean mass. That analysis is by our own code. There is no spin–orbit coupling, dispersion term, vibrational entropy or narrowing of the gap by vibrations.", "lab_check": {"result": "This kind missed most of the marks that were set before it was compared with measurements. Only its levels passed. The figures are HSE06's, mostly for Si, Ge and GaN, and no gate oxide or silicon nitride was checked.", "levels": "Passed in HSE06 and DD-r²SCAN, and missed in the other two. 55 of 57 were found, and missed by 0.13 eV on average (10% of the gap), and by up to 0.67. DD-r²SCAN's missed by 0.13, HISS's by 0.18 and r²SCAN's by 0.28. Differences within a host missed by 0.14 eV, which is 90% of their mean size, though those over 0.2 eV had the right sign in 93% of pairs. The only three in oxides (Ga₂O₃ and ZnO) were all about 0.4 eV too shallow (34 to 71% of their depth). HSE06's gaps of GaN and AlN are 8% too narrow, and the other hybrids' 5 to 16% too wide. Oxides' gaps may be further off.", "relaxation_energies": "Missed. 20 were too large by 0.17 eV on average (53% of the measured mean), as an offset and not a factor, and the other hybrids' were larger still. In GaN about 0.07 eV of that comes from how the measured ones are defined. Changes within a host were good to 28%, and those over 0.1 eV had the right sign in 96% of pairs. Ten phonon energies were 37% too low, largely as they leave out the ions beyond the cell.", "light": "Missed. All 16 energies were too low, by 0.45 eV on average (17%; DD-r²SCAN's missed by 12% and HISS's by 11%) and by up to 1.3 in ZnO, though changes over 0.2 eV within a host all had the right sign. Ten widths in GaN were within 11% on average, but their order was unreliable.", "cross_sections": "Missed badly. 30 of 44 got a value. The 16 that release under three times their relaxation energy were off by a median factor of 10, and by up to 10⁵. The other 14 were off by a median factor of about 6,000, and by up to 10¹⁰ or more, nearly all too low, as were all 7 at attractive centres.", "barriers": "Missed. The cross-sections' own had a value for only 11, which missed by 0.02 eV on average, or as much as their size. Of the 16 classical barriers on the curves, 8 were under 0.1 eV, and the rest were 0.12 to 2.3 eV. So a high barrier or a small cross-section here doesn't show that the real capture is slow."}, "known_error": "A random sample, of 69 levels of 25 defects, was repeated in HSE06 in a cell about twice as large, at one k-point. In gaps over 2 eV the levels moved by 0.3% of the gap on average, the relaxation energies by 1.5% of their mean and the barriers by 5% of theirs. In narrower gaps those were 1.3%, 7% and 27%, the last mostly in a few cases. Cross-sections typically moved under twofold, but at worst by over 10⁵ (in Ge). By the later, fuller set of those repeats, about one in nine distances between the minima, and one in seven Huang–Rhys factors, moved by 10% or more. Searching 26 crossings in all coordinates changed their barriers by about 20% of their mean, and lowered 5 by over 0.1 eV. In a small cell, VASP's HSE06 repeated 172 sums of the two relaxation energies to 0.3% of their mean in the wider gaps, and to 0.5% in the narrower. In one more it ended in another electronic state, and was 55% higher. A barrier that rests on an extended curve is rough. Searching 61 defects again, with three times the random moves, found a lower state at 7 of their 183 stable charges (4%).", "definitions": "Q is the mass-weighted distance along the straight line from the higher charge's minimum (x = 0) to the lower's (x = 1). A charge's relaxation energy is its energy at the other's structure above its own minimum. Its phonon energy is from the cell's curvature along Q about that minimum, and its Huang–Rhys factor counts the phonons in its relaxation. A barrier on the curves is the least classical energy at which the two states meet, with the carrier at its band's edge. Tunnelling or a crossing off the line can make a real activation energy far lower, and a repulsive centre's field adds to it. Marcus's is (released − λ)²/4λ, for the mean relaxation energy λ, where the two are within twofold. A capture is inverted if it releases more than the final charge's relaxation energy. Light's energies are vertical ones, between the level and that band's edge. They're given where they lie in the gap and both charges keep the carrier on the defect, and don't show that it glows. A width is at half height, for a Gaussian. It takes one vibration along the line for all those in the cell, and so is narrower than they would give wherever soft and stiff ones both take part. A cross-section is for direct capture by many phonons alone, into one final structure, and is the coefficient over √(3kT/m), with the density-of-states mass. It leaves out capture through excited or hydrogen-like states, other vibrations, Auger capture and light, so a real one can be far larger. The carrier is taken to be in its band, though many oxides trap holes by themselves. A host's atom between the sites, with an empty site beside it, has sometimes just swung aside by about 1 Å, with its bonds whole. A small v is a vacancy.", "notes_with_values_in_HSE06_unless_they_name_another_method": ["In this host HSE06 traps a hole with no defect, about 0.11 eV from its band's edge. So a defect binds one only by as much as its level is deeper than that.", "Some of these results are doubtful; see the notes after them."], "band_gap_eV": {"HSE06": 5.72, "DD-r²SCAN": 6.58, "HISS": 6.58, "r²SCAN": 4.59}, "level_above_valence_band_eV": {"HSE06": 1.75, "DD-r²SCAN": 2.19, "HISS": 2.25, "r²SCAN": 1.09}, "distance_between_the_minima_u½Å": {"HSE06": 2.54, "DD-r²SCAN": 2.57, "HISS": 2.59, "r²SCAN": 2.47}, "longest_move_of_an_atom_Å": {"HSE06": 0.17, "DD-r²SCAN": 0.18, "HISS": 0.18, "r²SCAN": 0.17}, "part_of_each_relaxation_energy_from_ions_beyond_the_cell_eV": 0.28, "states": [{"charge": 2, "net_spin_μB": 1, "structure_in_HSE06": "One N lies on a 3-fold site of O, with 1 S at 1.60 Å, 3 Hf at 2.20 to 2.31 Å and 4 O at 2.56 to 2.83 Å. One S lies between the sites, with 1 N at 1.60 Å, 4 Hf at 2.48 to 3.09 Å and 7 O at 2.49 to 3.09 Å. A 3-fold site of O is empty, 2.67 Å from the N and 1.55 Å from the S. Those two atoms are 1.60 Å apart. Only an atom's twelve nearest neighbours are counted, and others may be as near as the last.", "relaxation_energy_eV": {"HSE06": 1.0, "DD-r²SCAN": 1.03, "HISS": 1.09, "r²SCAN": 0.9}, "phonon_energy_meV": {"HSE06": 31, "DD-r²SCAN": 31, "HISS": 32, "r²SCAN": 30}, "Huang_Rhys_factor": {"HSE06": 27.0, "DD-r²SCAN": 27.0, "HISS": 29.0, "r²SCAN": 24.0}}, {"charge": 1, "net_spin_μB": 0, "structure_in_HSE06": "One N lies on a 3-fold site of O, with 1 S at 1.69 Å, 3 Hf at 2.16 to 2.19 Å and 2 O at 2.52 to 2.58 Å. One S lies between the sites, with 1 N at 1.69 Å, 4 Hf at 2.40 to 2.97 Å and 6 O at 2.56 to 3.05 Å. A 3-fold site of O is empty, 2.63 Å from the N and 1.38 Å from the S. Those two atoms are 1.69 Å apart.", "relaxation_energy_eV": {"HSE06": 1.03, "DD-r²SCAN": 1.07, "HISS": 1.12, "r²SCAN": 0.96}, "phonon_energy_meV": {"HSE06": 31, "DD-r²SCAN": 32, "HISS": 32, "r²SCAN": 31}, "Huang_Rhys_factor": {"HSE06": 27.0, "DD-r²SCAN": 28.0, "HISS": 29.0, "r²SCAN": 25.0}}], "electron_capture": {"reaction": "N_O–S_O(+2) + e⁻ → N_O–S_O(+1)", "centre": "attractive", "energy_released_eV": {"HSE06": 3.96, "DD-r²SCAN": 4.39, "HISS": 4.33, "r²SCAN": 3.5}, "barrier_on_the_curves_eV": {"HSE06": 2.26, "DD-r²SCAN": "over 2.5", "HISS": "over 2.5", "r²SCAN": 1.78}, "Marcus's_barrier_eV": {"HSE06": 2.15, "DD-r²SCAN": "over 2.5", "HISS": 2.36, "r²SCAN": 1.78}, "emitted_light_eV": {"HSE06": 2.93, "DD-r²SCAN": 3.32, "HISS": 3.21, "r²SCAN": 2.54}, "its_width_at_0_K_eV": {"HSE06": 0.51, "DD-r²SCAN": 0.52, "HISS": 0.53, "r²SCAN": 0.49}, "absorbed_light_that_frees_the_carrier_eV": {"HSE06": 4.96, "DD-r²SCAN": 5.42, "HISS": 5.42, "r²SCAN": 4.39}, "doubts_on_the_cross_section": "In HSE06 the capture releases over three times its relaxation energy, where one vibration gives far too little, and other routes usually take over. An attractive centre often captures much faster through its hydrogen-like states.", "direct_multiphonon_cross_section_at_300_K_cm²": {"HSE06": "under 1e-24", "DD-r²SCAN": "under 1e-24", "HISS": "under 1e-24", "r²SCAN": "under 1e-24"}, "in_HSE06": {"coupling_eV_per_u½Å": 0.0074, "coupling_taken_at": "N_O–S_O(+1)", "Sommerfeld_factor_at_300_K": 21.0}}, "hole_capture": {"reaction": "N_O–S_O(+1) + h⁺ → N_O–S_O(+2)", "centre": "repulsive", "energy_released_eV": {"HSE06": 1.75, "DD-r²SCAN": 2.19, "HISS": 2.25, "r²SCAN": 1.09}, "barrier_rests_on_an_extended_curve_in": "DD-r²SCAN and r²SCAN", "barrier_on_the_curves_eV": {"HSE06": 0.16, "DD-r²SCAN": 0.37, "HISS": 0.35, "r²SCAN": 0.01}, "Marcus's_barrier_eV": {"HSE06": 0.14, "DD-r²SCAN": 0.31, "HISS": 0.3, "r²SCAN": 0.01}, "emitted_light_eV": {"HSE06": 0.76, "DD-r²SCAN": 1.16, "HISS": 1.16, "r²SCAN": 0.19}, "its_width_at_0_K_eV": {"HSE06": 0.49, "DD-r²SCAN": 0.5, "HISS": 0.51}, "absorbed_light_that_frees_the_carrier_eV": {"HSE06": 2.79, "DD-r²SCAN": 3.26, "HISS": 3.36, "r²SCAN": 2.04}, "doubts_on_the_cross_section": "With the coupling at N_O–S_O(+1) instead, HSE06 gives 7.5e-22 cm².", "direct_multiphonon_cross_section_at_300_K_cm²": {"HSE06": 1.9e-20, "DD-r²SCAN": 2.3e-22, "HISS": 3.4e-22, "r²SCAN": 6.4e-19}, "its_range_among_the_hybrids_in_decades": 1.9, "in_HSE06": {"coupling_eV_per_u½Å": 0.0047, "coupling_taken_at": "N_O–S_O(+2)", "Sommerfeld_factor_at_300_K": 0.0014, "coefficient_at_300_K_cm³_per_s": 1.2e-13, "cross_section_cm²": {"150 K": 1.1e-21, "450 K": 9.6e-20}, "its_activation_energy_near_300_K_eV": 0.11}}, "agreement_between_methods": {"the_level_lies": {"in the gap's lower half": "HSE06, DD-r²SCAN, HISS and r²SCAN"}, "the_lower_barrier_on_the_curves_is": {"the hole's": "HSE06, DD-r²SCAN, HISS and r²SCAN"}, "the_electron's_capture_is": {"inverted": "HSE06, DD-r²SCAN, HISS and r²SCAN"}, "the_hole's_capture_is": {"inverted": "HSE06, DD-r²SCAN, HISS and r²SCAN"}, "range_of_λ_among_the_hybrids_as_percent_of_its_mean": 8}, "atoms_in_HSE06": {"orbital_that_takes_the_carrier": "By Löwdin's projections at x = 0.5 and one k-point, which can make like atoms differ, it has 36% on S1 (mostly p), 28% on N1 (mostly p), 6% on Hf3 (mostly d) and 5% on Hf1 (mostly d), and 2% on the half of the atoms that is furthest from the defect.", "bonds_and_near_distances_that_change_most_Å_from_+2_to_+1": ["Hf3–S1 2.835 → 2.660", "Hf4–S1 3.105 → 2.969", "Hf5–N1 2.306 → 2.184", "N1–S1 1.602 → 1.692", "Hf2–S1 3.094 → 3.182", "Hf1–S1 2.480 → 2.403"], "columns": "atom | place at x = 0, in Å from the defect's middle | move to x = 1, in Å | moments at x = 0 and 1, in μB | Bader charges likewise", "nearest_atoms": ["N1 | -0.10 -1.21 -0.64 | -0.04 0.07 -0.07 | 0.28 0.00 | -1.55 -1.52", "S1 | -0.30 -0.07 0.46 | 0.04 0.17 -0.03 | 0.38 0.00 | 0.24 -0.29", "Hf1 | 1.90 -0.31 -0.65 | -0.04 -0.03 0.04 | 0.05 0.00 | 2.64 2.62", "Hf2 | -1.38 -2.92 -0.04 | 0.04 0.07 -0.03 | 0.01 0.00 | 2.76 2.75", "Hf3 | -1.50 2.44 -0.12 | 0.02 -0.04 0.00 | 0.05 0.00 | 2.70 2.68", "Hf4 | 1.22 2.01 2.20 | 0.00 -0.03 0.00 | 0.00 0.00 | 2.74 2.74", "Hf5 | -0.88 -0.62 -2.73 | 0.01 -0.01 0.02 | 0.04 0.00 | 2.76 2.75", "O1 | 2.58 0.85 1.03 | 0.05 -0.01 0.03 | 0.01 0.00 | -1.42 -1.42", "O2 | -0.53 2.93 1.67 | 0.00 0.00 0.00 | 0.00 0.00 | -1.37 -1.37", "O3 | -0.04 0.53 2.86 | -0.04 0.07 0.10 | 0.04 0.00 | -1.33 -1.35", "O4 | -2.53 0.88 1.15 | -0.06 -0.02 0.02 | 0.03 0.00 | -1.38 -1.39", "O5 | -2.36 -1.78 -1.71 | -0.07 -0.01 -0.02 | 0.02 0.00 | -1.40 -1.41", "O6 | 0.83 0.53 -2.27 | 0.02 -0.01 -0.06 | 0.00 0.00 | -1.37 -1.37", "Hf6 | -1.75 -0.66 2.54 | 0.04 0.03 -0.03 | 0.01 0.00 | 2.74 2.74"]}, "curves_in_HSE06": {"columns": "x | Q in u½Å | the cell's energy in eV above its own minimum, of N_O–S_O(+2) | of N_O–S_O(+1). Brackets mark a point that the curve leaves out, as one charge's electrons are changing their state there or before it, and a dash one that wasn't obtained.", "points": ["-1.86 | -4.72 | 2.600 | 5.883", "-1.37 | -3.47 | 1.402 | 4.093", "-0.90 | -2.28 | 0.603 | 2.660", "-0.44 | -1.11 | 0.142 | 1.538", "0.00 | 0.00 | 0.000 | 0.747", "0.25 | 0.63 | 0.045 | 0.422", "0.50 | 1.27 | 0.181 | 0.188", "0.75 | 1.90 | 0.404 | 0.047", "1.00 | 2.54 | 0.712 | 0.000", "1.43 | 3.63 | 1.429 | 0.142", "1.89 | 4.79 | (2.390) | 0.603", "2.35 | 5.96 | – | 1.403", "2.83 | 7.17 | – | 2.605"]}, "repeats": {"HSE06_in_96_sites_at_one_k_point": {"level_above_valence_band_eV": 1.78, "distance_u½Å": 2.41, "relaxation_energies_eV": [0.99, 1.03], "barriers_eV": {"electron": 2.22, "hole": 0.18}, "sum_of_that_cell's_own_two_relaxation_energies_at_those_structures_eV": {"HSE06 in our DFT code": 1.368, "HSE06 in VASP 6.6.1, at 600 eV": 1.375, "the RPA on HSE06's orbitals, in our DFT code, for which one k-point is rough, above all in a narrow gap": 1.367}}, "HSE06_in_288_sites_at_one_k_point": {"level_above_valence_band_eV": 1.76, "distance_u½Å": 2.65, "relaxation_energies_eV": [0.99, 1.03], "barriers_eV": {"electron": 2.27, "hole": 0.17}, "cross_sections_at_300_K_cm²": {"electron": "under 1e-24", "hole": 8.4e-21}}}, "host_crystal": {"primitive_cell_Å": ["5.1136 0.0000 -0.0068", "0.0000 5.1816 0.0000", "-0.8647 0.0000 5.2237"], "supercell_matrix": [[-1, 2, -1], [1, 2, 1], [2, -1, -1]], "nearest_image_Å": 12.4, "means_over_directions_in_r²SCAN": {"optical_permittivity": 4.55, "static_permittivity": 17.6, "mean_longitudinal_optical_phonon_meV": 83}, "masses_of_one_band_and_valley_in_HSE06": {"electron": {"density_of_states": 1.6, "harmonic_mean": 1.3}, "hole": {"density_of_states": 3.1, "harmonic_mean": 2.7}}}, "notes_on_the_results": {"notes_with_values_in_HSE06_unless_they_name_another_method": ["In N_O–S_O(+2), S has left its site.", "N_O–S_O(+2) is never the lowest charge (a negative U), by at least 0.11 eV: +3 and +1 are equal at 1.80 eV from the valence band's edge.", "This N_O–S_O(+1) lies 0.06 eV above the lowest that was found at that charge, and so is metastable. The level between the two charges' lowest states is at 1.69 eV from the valence band's edge.", "In N_O–S_O(+1), S has left its site."]}, "run_times": ["HSE06 relaxation and search for lower electronic states in our DFT code, 4 runs (144 atoms): 29 to 37 s each on one H100.", "HSE06 in our DFT code: both charges' relaxations, the points of both curves, and the searches for lower electronic states, 3 runs (96 to 288 atoms): 162 to 834 s each on one H100.", "HSE06 relaxation of the perfect supercell, and band edges in the primitive cell, in our DFT code, 3 runs (96 to 288 atoms): 12 to 42 s each on one H200.", "HSE06 electron–phonon couplings with the band edges in our DFT code, 2 runs (144 to 288 atoms): 175 to 743 s each on one H100.", "DD-r²SCAN in our DFT code: both charges' relaxations, the points of both curves, and the searches for lower electronic states (144 atoms): 287 s on one H100.", "DD-r²SCAN relaxation of the perfect supercell, and band edges in the primitive cell, in our DFT code (144 atoms): 17 s on one H200.", "HISS in our DFT code: both charges' relaxations, the points of both curves, and the searches for lower electronic states (144 atoms): 342 s on one H100.", "HISS relaxation of the perfect supercell, and band edges in the primitive cell, in our DFT code (144 atoms): 49 s on one H200.", "r²SCAN in our DFT code: both charges' relaxations, the points of both curves, and the searches for lower electronic states (144 atoms): 1,264 s on 32 vCPUs (AMD EPYC 9755).", "r²SCAN relaxation of the perfect supercell, and band edges in the primitive cell, in our DFT code (144 atoms): 20 s on 32 vCPUs (AMD EPYC).", "two points in the RPA on HSE06's orbitals in our DFT code, in the small cell, 2 runs (96 atoms): 321 to 2,082 s each on one H100."]}